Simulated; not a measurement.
{"formula": "C30H32N2", "space_group": "P-1", "property": "refractive index and optical absorption", "method": {"name": "r²SCAN+rVV10 by independent particles, moved to HSE06's gap, without excitons, local fields, phonons or spin–orbit coupling", "program": "dft", "known_error": "In our tests on three crystals of molecules or rare-gas atoms the refractive index was 6 to 9% too high, partly because their relaxed cells are denser than the measured ones."}, "notes": ["Local fields, which are strong in a molecule or a molecular ion, would lower the index most along its bonds, and can halve the birefringence.", "The onsets rest on HSE06's gap, which is too narrow in such crystals, and leave out excitons, which lower a real edge and so take back much of that error, or reverse it. In our two tests, that gap lay 0.3 and 0.4 eV above the measured edge of absorption.", "Coordinates of k are in the reciprocal axes of the conventional cell.", "The remaining notes are on the crystal's structure and ground state.", "In a crystal of molecules, the gap in r²SCAN+rVV10 was typically 35 to 45% narrower than by G₀W₀ in our tests."], "values": {"refractive_index_at_long_wavelengths": 1.74, "electronic_permittivity": 3.03, "refractive_index_at_589_nm": 1.78, "refractive_index_at_589_nm_by_polarisation": {"at 46° from c": 1.67, "perpendicular to the ac plane": 1.79, "at 35° from a": 1.87}, "birefringence_at_long_wavelengths": 0.181, "birefringence_at_589_nm": 0.2, "abbe_number": 28, "onset_of_direct_absorption_at_1_per_μm_eV": 4.72, "onset_above_band_gap_eV": 0.14, "onset_of_direct_absorption_at_10_per_μm_eV": 5.43, "direct_absorption_at_589_nm_per_μm": 0, "efficiency_of_an_ideal_solar_cell_0.5_μm_thick_by_direct_absorption_percent": 0.0}, "structure": {"cell": {"a": 5.576, "b": 9.653, "c": 10.861, "alpha": 100.24, "beta": 100.88, "gamma": 90.48}, "sites": [["C", "2i", 0.0457, 0.3622, 0.2964], ["C", "2i", 0.0523, 0.4664, 0.2235], ["C", "2i", 0.1222, 0.4313, 0.7783], ["C", "2i", 0.1314, 0.997, 0.5349], ["C", "2i", 0.1353, 0.6412, 0.6311], ["C", "2i", 0.138, 0.7505, 0.5485], ["C", "2i", 0.2563, 0.062, 0.8917], ["C", "2i", 0.2894, 0.172, 0.9956], ["C", "2i", 0.3053, 0.4351, 0.7077], ["C", "2i", 0.3113, 0.5397, 0.6353], ["C", "2i", 0.3446, 0.7491, 0.063], ["C", "2i", 0.4002, 0.9171, 0.7057], ["C", "2i", 0.4234, 0.0445, 0.8098], ["C", "2i", 0.3778, 0.8596, 0.167], ["C", "2i", 0.4897, 0.2667, 0.0188], ["H", "2i", -0.0321, 0.7383, 0.4783], ["H", "2i", 0.1183, 0.3496, 0.8347], ["H", "2i", 0.1022, -0.013, 0.874], ["H", "2i", 0.1818, 0.2823, 0.298], ["H", "2i", 0.1592, 0.1836, 0.059], ["H", "2i", 0.1946, 0.4683, 0.168], ["H", "2i", 0.1938, 0.0997, 0.5934], ["H", "2i", 0.2509, 0.9739, 0.464], ["H", "2i", 0.1889, 0.6753, 0.0449], ["H", "2i", 0.2874, 0.73, 0.494], ["H", "2i", 0.246, 0.8729, 0.2298], ["H", "2i", 0.4442, 0.3572, 0.7103], ["H", "2i", 0.4567, 0.5441, 0.5824], ["H", "2i", 0.4289, 0.8246, 0.7513], ["H", "2i", 0.5184, 0.3524, 0.1002], ["H", "2i", 0.4522, 0.0788, 0.3488], ["N", "2i", 0.1606, 0.8948, 0.6206]], "relaxed_in": "r²SCAN+rVV10", "starting_structure": "a measured one from the Crystallography Open Database"}, "ground_state": {"method": "r²SCAN+rVV10", "program": "dft", "energy_above_hull_meV_per_atom": 152, "magnetic_order": "none"}, "notes_on_the_results": {"notes": ["Every transition is moved up by 1.02 eV, which makes the least direct gap 4.72 eV, as in HSE06. The band gap in HSE06 is 4.58 eV, and without phonons nothing is absorbed between the two.", "The transition across r²SCAN+rVV10's least direct gap, at the zone-boundary point k = (0.5, −0.5, 0), is weak: its Kane energy 2|p|²/m is 0.21 eV, as a mean over polarisations. The first transition at that point whose mean Kane energy is 1 eV or more lies 1.13 eV higher.", "Some polarisation reaches 1 per μm at 4.72 eV, and at 5.13 eV all of them do, a spread of 0.41 eV. The first polarisation lies at 50° from b and the last at 42° from c, 73° apart.", "Up to 12 eV, the mean ε₂, smoothed by 0.1 eV, has peaks of 7.4 at 6.2 eV and 0.83 at 8.0 eV.", "The remaining notes are on the crystal's structure and ground state.", "Its volume ends 8% smaller than in the measured structure from which it began. The calculation leaves out thermal and zero-point expansion."]}, "run_times": {"this_property": ["HSE06 single point with band energies (64 atoms, 12 k-points, bands at 6 k-points): 30 s on 32 vCPUs (Intel Xeon).", "r²SCAN+rVV10 single point with independent-particle optics (64 atoms, 36 k-points, 18-point k-mesh for the optics, 225 bands, k·p interpolation between the k-points): 57 s on 16 vCPUs (Intel Xeon).", "r²SCAN+rVV10 single point with independent-particle optics (64 atoms, 36 k-points, 1 k-point for the optics, 93 empty bands): 34 s on 16 vCPUs (Intel Xeon).", "Together these used 40 vCPU-minutes."]}}